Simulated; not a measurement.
{"series": "Ge on Y's site in different crystals", "what_changes": "the host, in order of its band gap", "about": "These values are gathered from the members' own records, and the series may have further members that aren't given here. A pair of members is compared in the methods that have both. The methods disagree on it if two put it in opposite orders, each by more than any stated margin, and it's otherwise too close to tell if one is within that margin. Signs are counted likewise. A percentage is null where the mean size is within the margin. Agreement between methods doesn't show that they're right.", "quantities": [{"quantity": "the donor level, at which it stops being positive, in eV below the conduction-band bottom", "methods_and_checks": ["Each member is one guest atom in a supercell at one k-point, corrected for the cell's size, and usually by a larger cell in r²SCAN, which in narrow gaps has four. With VASP its structures were searched for in PBEsol and relaxed in r²SCAN, with rVV10 where that is named. The hybrids HSE06 and DD-RSH-CAM, in our DFT code, start mainly from those and from each other's, and r²SCAN's levels are set against HSE06's band edges, so the three aren't independent. Spin–orbit coupling is left out. Where an element has several sites, members may be on different ones. A value that isn't settled is left out, and the members' own records have further doubts. On 104 measured levels r²SCAN was 14% of the gap off on average, which passed our mark. It missed on 3d metals on a site and in Ge. On 105 measured levels HSE06 was 13% of the gap off on average, which passed our mark. It missed on 3d metals on a site, on interstitials and in Ge. On 98 measured levels DD-RSH-CAM was 16% of the gap off on average, which passed our mark. It missed on 3d metals on a site, on interstitials, in Ge, on single acceptors, on interstitial hydrogen and on 3d metals. The tests of the method as it's run here weren't blind: the calculation, and our rules for which values count, were refined after results on those cases had been seen, though nothing was fitted to them. In earlier blind tests against measurement, all three passed our mark on hydrogen and missed it on single donors, and r²SCAN passed it on 3d metals and missed it on single acceptors. A level in the gap is never negative, so the tally of signs says nothing here."], "members": [{"member": "YAl3N4 (Cm)", "note": "A hydrogen-like model gives it in each method.", "r²SCAN": 0.04, "HSE06": 0.04, "DD-RSH-CAM": 0.04}, {"member": "Y2O3 (Ia-3)", "note": "It is (+1/−1) in each method.", "r²SCAN": 2.04, "HSE06": 2.09, "DD-RSH-CAM": 2.44}, {"member": "Y3Al5O12 (Ia-3d)", "note": "It is (+1/−1) in each method.", "r²SCAN": 3.02, "HSE06": 3.05, "DD-RSH-CAM": 3.51}, {"member": "YF3 (Pnma)", "note": "It is (+1/−1) in each method.", "r²SCAN": 5.89, "HSE06": 5.71, "DD-RSH-CAM": 6.28}], "agreement": {"margin": 0.05, "all methods": {"on_each_member's_sign": {"agree": 3, "disagree": 0, "too_close_to_tell": 1}, "on_each_pair's_order": {"agree": 6, "disagree": 0}}, "HSE06 against r²SCAN": {"on_each_member's_sign": {"agree": 3, "disagree": 0, "too_close_to_tell": 1}, "on_each_pair's_order": {"agree": 6, "disagree": 0}, "mean_difference": -0.025, "mean_absolute_difference_as_percent_of_the_mean_size": 2.4, "mean_absolute_difference_in_changes_between_members_as_percent_of_their_mean_size": 3.9}, "DD-RSH-CAM against r²SCAN": {"on_each_member's_sign": {"agree": 3, "disagree": 0, "too_close_to_tell": 1}, "on_each_pair's_order": {"agree": 6, "disagree": 0}, "mean_difference": 0.32, "mean_absolute_difference_as_percent_of_the_mean_size": 11.6, "mean_absolute_difference_in_changes_between_members_as_percent_of_their_mean_size": 8.0}}}, {"quantity": "the acceptor level, at which it turns negative, in eV above the valence-band top", "methods_and_checks": ["Each member is one guest atom in a supercell at one k-point, corrected for the cell's size, and usually by a larger cell in r²SCAN, which in narrow gaps has four. With VASP its structures were searched for in PBEsol and relaxed in r²SCAN, with rVV10 where that is named. The hybrids HSE06 and DD-RSH-CAM, in our DFT code, start mainly from those and from each other's, and r²SCAN's levels are set against HSE06's band edges, so the three aren't independent. Spin–orbit coupling is left out. Where an element has several sites, members may be on different ones. A value that isn't settled is left out, and the members' own records have further doubts. On 104 measured levels r²SCAN was 14% of the gap off on average, which passed our mark. It missed on 3d metals on a site and in Ge. On 105 measured levels HSE06 was 13% of the gap off on average, which passed our mark. It missed on 3d metals on a site, on interstitials and in Ge. On 98 measured levels DD-RSH-CAM was 16% of the gap off on average, which passed our mark. It missed on 3d metals on a site, on interstitials, in Ge, on single acceptors, on interstitial hydrogen and on 3d metals. The tests of the method as it's run here weren't blind: the calculation, and our rules for which values count, were refined after results on those cases had been seen, though nothing was fitted to them. In earlier blind tests against measurement, all three passed our mark on hydrogen and missed it on single donors, and r²SCAN passed it on 3d metals and missed it on single acceptors. A level in the gap is never negative, so the tally of signs says nothing here."], "members": [{"member": "YAl3N4 (Cm)", "note": "None was found in each method."}, {"member": "Y2O3 (Ia-3)", "note": "It is (+1/−1) in each method.", "r²SCAN": 3.62, "HSE06": 3.57, "DD-RSH-CAM": 4.64}, {"member": "Y3Al5O12 (Ia-3d)", "note": "It is (+1/−1) in each method.", "r²SCAN": 3.23, "HSE06": 3.24, "DD-RSH-CAM": 4.56}, {"member": "YF3 (Pnma)", "note": "It is (+1/−1) in each method.", "r²SCAN": 4.36, "HSE06": 4.52, "DD-RSH-CAM": 7.24}], "agreement": {"margin": 0.05, "all methods": {"on_each_member's_sign": {"agree": 3, "disagree": 0}, "on_each_pair's_order": {"agree": 3, "disagree": 0}}, "HSE06 against r²SCAN": {"on_each_member's_sign": {"agree": 3, "disagree": 0}, "on_each_pair's_order": {"agree": 3, "disagree": 0}, "mean_difference": 0.04, "mean_absolute_difference_as_percent_of_the_mean_size": 2.0, "mean_absolute_difference_in_changes_between_members_as_percent_of_their_mean_size": 18.6}, "DD-RSH-CAM against r²SCAN": {"on_each_member's_sign": {"agree": 3, "disagree": 0}, "on_each_pair's_order": {"agree": 3, "disagree": 0}, "mean_difference": 1.74, "mean_absolute_difference_as_percent_of_the_mean_size": 46.7, "mean_absolute_difference_in_changes_between_members_as_percent_of_their_mean_size": 164.6}}}, {"quantity": "formation energy from the elements at 0 K, with the Fermi level in mid-gap, in eV", "methods_and_checks": ["The guest comes from its element at 0 K, and any atom that it replaces returns to its own, so no compound limits their chemical potentials. The Fermi level is in the middle of HSE06's gap, and each method has its own lowest charge there. The elements have r²SCAN's structures and magnetic orders in each method, but for weak moments and moves worth under 0.05 eV, and any change that r²SCAN found in a larger supercell is added in each. Unless it's noted otherwise, the r²SCAN and rev-vdW-DF2 values are VASP's, shifted by our DFT code's difference from it on single points in r²SCAN. The HSE06 value comes from the same code and supercells as its levels, with no dispersion forces. The rev-vdW-DF2 value comes from single points in VASP on r²SCAN's structures and spins, at each charge within 0.5 eV of the lowest in r²SCAN. HSE06's and rev-vdW-DF2's formation energies haven't been checked against measurements."], "members": [{"member": "YAl3N4 (Cm)", "note": "HSE06's value rests on elemental Y, and a hybrid is poorly suited to a metal with partly filled d bands.", "r²SCAN": 0.8, "HSE06": 0.78, "rev-vdW-DF2": 0.86}, {"member": "Y2O3 (Ia-3)", "note": "HSE06's value rests on elemental Y, and a hybrid is poorly suited to a metal with partly filled d bands.", "r²SCAN": 6.44, "HSE06": 6.42, "rev-vdW-DF2": 6.24}, {"member": "Y3Al5O12 (Ia-3d)", "note": "The charge in mid-gap is +1 in r²SCAN, +1 in HSE06, −1 in rev-vdW-DF2. HSE06's value rests on elemental Y, and a hybrid is poorly suited to a metal with partly filled d bands.", "r²SCAN": 8.38, "HSE06": 8.31, "rev-vdW-DF2": 7.61}, {"member": "YF3 (Pnma)", "note": "HSE06's value rests on elemental Y, and a hybrid is poorly suited to a metal with partly filled d bands.", "r²SCAN": 9.38, "HSE06": 9.17, "rev-vdW-DF2": 8.34}], "agreement": {"margin": 0.1, "all methods": {"on_each_member's_sign": {"agree": 4, "disagree": 0}, "on_each_pair's_order": {"agree": 6, "disagree": 0}}, "HSE06 against r²SCAN": {"on_each_member's_sign": {"agree": 4, "disagree": 0}, "on_each_pair's_order": {"agree": 6, "disagree": 0}, "mean_difference": -0.08, "mean_absolute_difference_as_percent_of_the_mean_size": 1.3, "mean_absolute_difference_in_changes_between_members_as_percent_of_their_mean_size": 2.2}, "rev-vdW-DF2 against r²SCAN": {"on_each_member's_sign": {"agree": 4, "disagree": 0}, "on_each_pair's_order": {"agree": 6, "disagree": 0}, "mean_difference": -0.488, "mean_absolute_difference_as_percent_of_the_mean_size": 8.3, "mean_absolute_difference_in_changes_between_members_as_percent_of_their_mean_size": 14.0}}}]}